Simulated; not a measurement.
{"formula": "Na3IBr6", "space_group": "P2_1/c", "property": "Bader charges", "method": {"name": "r²SCAN+rVV10, with Bader's analysis of the density", "program": "our DFT code", "known_error": "In our tests on over 100 crystals, our DFT code's and VASP's mean charges of an element differed by 0.01 e in the median, and by about 0.3 e at most, in perchlorates, where our DFT code's match a calculation with all the electrons."}, "notes": ["Sites are numbered by element in the order of the structure's list, and are given only where an element's atoms differ by 0.05 e or more.", "A Bader charge is not an oxidation state: in a salt it's usually smaller, and in an alloy it also counts how the atoms share the space.", "Our own script averages the atoms' charges, and gives any maximum of the density on a bond between two like atoms of a non-metal or metalloid to those atoms.", "The values leave out spin–orbit coupling.", "The remaining notes are on the crystal's structure and ground state.", "The gap of a halide in r²SCAN+rVV10 is typically 25 to 35% too narrow, by our tests.", "With spin–orbit coupling a gap in r²SCAN+rVV10 is usually too narrow, so it needn't be nearer the real one than the gap without."], "caution": "The crystal's structure or ground state is in some doubt; see the notes after the results.", "structure": {"cell": {"a": 5.363, "b": 7.997, "c": 15.064, "beta": 109.75}, "sites": [["Na", "2a", 0, 0, 0], ["Na", "4e", 0.3267, 0.1524, 0.7446], ["I", "2d", 0.5, 0, 0.5], ["Br", "4e", 0.1072, 0.0003, 0.2112], ["Br", "4e", 0.2429, 0.66, 0.1022], ["Br", "4e", 0.4659, 0.2057, 0.0809]], "relaxed_in": "r²SCAN+rVV10", "starting_structure": "a calculated one from the Alexandria database"}, "values": {"mean_charges_e": {"Na": 0.89, "I": 0.8, "Br": -0.58}, "charges_of_unlike_sites_e": {"Br1": -0.8, "Br2": -0.46, "Br3": -0.47}, "mean_basin_volumes_Å3": {"Na": 10.5, "I": 30.3, "Br": 40.2}}, "ground_state": {"method": "r²SCAN+rVV10", "program": "our DFT code", "energy_above_hull_meV_per_atom": 71, "magnetic_order": "none"}, "notes_on_the_results": {"notes": ["The remaining notes are on the crystal's structure and ground state.", "The crystal's relaxation moved far from the starting structure."]}, "run_times": {"this_property": ["Our DFT code, r²SCAN+rVV10 single point with Bader charges (20 atoms, 72 k-points): 20 s on 16 vCPUs (Intel Xeon)."]}}